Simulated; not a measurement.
{"material": "amorphous Al₅₅Na₂₇Zr₁₈ oxide", "family": "silicate glasses and oxynitrides", "design": {"base": "Al", "second": "Zr", "second_percent": 18, "third": "Na", "third_percent": 27, "fourth": null, "fourth_percent": 0, "nitrogen": 0}, "nominal_atomic_percent": {"Al": 23.71, "Na": 11.64, "O": 56.9, "Zr": 7.76}, "method": "One cell of this glass, which learned potentials quenched from the melt and DFT then relaxed. One cell's values scatter about the glass's. Springs kept the hot anions from pairing. So fast a quench leaves more disorder than a real glass has, and the composition may really crystallise or unmix. VASP then calculated the cells in r²SCAN+rVV10 at one k-point, without spin. A cell counts as relaxed if no force is over 0.15 eV/Å. A learned potential proposes how the ions follow a strain or a field, and directions in which it slides are pinned. That can leave one cell's modulus a fifth too high. The moduli are Voigt's averages, an upper bound. Neighbours are counted within 1.32 times the cation's usual distance to its three nearest anions, and their means are over the cations. The mean bond length averages each kind of bond's median. The formation energy is from the elements' crystals and molecules, whose runs had their own cutoff and k-meshes, with no correction. The electrons' responses are plain r²SCAN's. The spectrum is of independent electrons on a finer mesh, with the empty bands raised by HSE06's shift. Tauc's line is fitted where α is 30,000 to 200,000 per cm, and no gap is given where it ends well below the cells' lowest transitions. The index is at 633 nm, from ε∞ in a finite field, with that spectrum's dispersion.", "check_against_measurements": {"summary": "Against measurements on dense films and bulk glasses of oxides and oxynitrides, this method's mean error, and its root-mean-square error in a change, were: density 1% low and 5% (45 cases); Young's modulus 18% low and 21% (29 cases); index 1% high and 3% (34 cases); dielectric constant κ 3% low and 37% (76 cases); Tauc gap 13% low and 23% (31 cases, and 1 with no value). Over amorphous materials of all sorts, they were 1% high and 2% for 50 bond lengths, and 1% high and 13% for 53 coordination numbers. No formation energy or thermal conductivity was compared.", "properties": {"density": {"bar": "met", "least_change_taken_as_resolved": "12%"}, "Young's modulus": {"bar": "missed, with an error in a change of 21% (23% among films), against a bar of 11% and 64% for predicting no change", "least_change_taken_as_resolved": "26%"}, "refractive index": {"bar": "missed, with an error in a change of 4.1% among films, against a bar of 3.5% and 19% for predicting no change", "least_change_taken_as_resolved": "7%"}, "dielectric constant κ": {"bar": "missed, with an error in a change of 37% (45% among films), against a bar of 15% and 90% for predicting no change", "least_change_taken_as_resolved": "57%"}, "Tauc gap": {"bar": "missed, with an error in a change of 23%, against a bar of 9% and 39% for predicting no change", "least_change_taken_as_resolved": "26%"}, "mean bond length": {"bar": "missed, with an error in a change of 2.7% among films, against a bar of 2% and 22% for predicting no change", "least_change_taken_as_resolved": "4%"}, "mean coordination number": {"bar": "missed, with an error in a change of 13% (15% among films), against a bar of 10% and 69% for predicting no change", "least_change_taken_as_resolved": "17%"}}}, "atoms_in_the_cell": {"Al": 24, "Na": 12, "O": 58, "Zr": 8}, "density_g_per_cm3": 3.4, "youngs_modulus_gpa": 115.508, "mean_coordination": 5.0, "mean_bond_length_angstrom": 2.037, "formation_energy_ev_per_atom": -3.109, "static_dielectric_constant": 9.445, "refractive_index": 1.726, "tauc_gap_ev": 5.526, "bulk_modulus_gpa": 85.763, "shear_modulus_gpa": 45.279, "electronic_dielectric_constant": 2.917, "hse06_gap_between_levels_at_gamma_ev": 5.006, "failures": [], "structure_from_the_learned_potential": {"cubic_cell_side_angstrom": 10.818, "positions_angstrom": {"Al": [[8.427, 9.546, 1.594], [1.391, 2.127, 10.486], [0.012, 8.997, 3.495], [8.93, 6.581, 2.313], [7.047, 1.79, 5.59], [7.073, 4.289, 1.172], [9.667, 0.239, 9.777], [5.814, 7.834, 1.277], [1.249, 10.716, 7.845], [4.165, 6.758, 5.654], [2.933, 0.775, 5.524], [8.624, 10.581, 4.485], [9.788, 3.415, 10.252], [2.433, 2.234, 2.424], [5.055, 5.372, 9.61], [5.49, 2.927, 3.054], [6.475, 6.096, 3.726], [2.712, 5.1, 8.057], [3.519, 9.212, 7.665], [3.47, 7.526, 10.513], [4.889, 2.544, 0.329], [7.719, 10.197, 7.417], [0.248, 4.067, 1.994], [5.609, 7.829, 8.234]], "Na": [[7.064, 2.214, 8.564], [3.664, 5.495, 2.732], [7.658, 5.051, 7.518], [2.509, 4.743, 0.328], [6.287, 10.313, 9.965], [8.811, 4.092, 4.529], [5.562, 9.888, 5.445], [8.64, 1.702, 1.849], [2.655, 10.406, 0.219], [5.662, 0.242, 2.453], [8.066, 7.317, 9.869], [2.094, 4.212, 4.751]], "O": [[9.338, 4.05, 8.695], [8.319, 9.451, 5.815], [5.098, 6.816, 0.07], [6.91, 8.897, 8.209], [10.521, 5.788, 2.131], [1.821, 9.005, 7.572], [7.126, 8.822, 0.727], [0.511, 3.806, 0.226], [2.086, 1.652, 4.081], [6.83, 3.355, 6.348], [0.165, 3.324, 5.772], [2.631, 6.777, 1.258], [7.735, 10.272, 3.04], [9.486, 7.732, 7.711], [1.104, 6.103, 7.902], [4.578, 8.103, 6.724], [3.609, 10.222, 4.361], [7.599, 6.118, 1.288], [10.458, 1.81, 9.908], [3.144, 2.818, 10.397], [4.273, 8.644, 9.174], [4.48, 4.021, 8.251], [3.34, 5.995, 9.436], [6.632, 0.536, 6.686], [5.164, 1.483, 9.695], [3.346, 5.415, 6.417], [9.434, 5.478, 6.212], [8.284, 0.351, 8.75], [3.688, 2.31, 6.295], [9.29, 10.616, 0.589], [10.3, 2.895, 3.083], [1.768, 3.599, 8.15], [8.723, 1.441, 5.069], [3.173, 7.169, 4.316], [5.726, 5.963, 5.337], [4.138, 2.185, 2.001], [10.31, 7.233, 10.389], [4.341, 3.876, 4.124], [1.937, 3.952, 2.476], [5.508, 7.367, 2.957], [6.42, 2.46, 1.477], [1.837, 8.339, 10.314], [6.56, 4.474, 2.963], [9.652, 8.289, 2.222], [2.003, 0.909, 9.132], [8.625, 3.668, 0.643], [5.626, 4.219, 10.814], [1.582, 1.315, 1.216], [10.767, 7.905, 4.819], [10.312, 10.567, 3.949], [1.204, 0.639, 6.243], [8.183, 6.59, 3.95], [10.729, 10.041, 8.799], [3.638, 0.051, 7.172], [6.029, 1.725, 4.203], [1.425, 8.931, 2.478], [4.36, 9.072, 1.341], [6.14, 6.223, 8.52]], "Zr": [[10.776, 4.45, 7.399], [0.77, 7.462, 1.065], [0.38, 7.919, 8.691], [4.898, 3.922, 6.012], [3.387, 8.689, 3.1], [9.19, 7.408, 5.779], [3.613, 2.041, 8.447], [0.089, 1.711, 4.654]]}}, "structure_relaxed_by_dft": {"cubic_cell_side_angstrom": 10.803, "positions_angstrom": {"Al": [[8.433, 9.528, 1.575], [1.392, 2.186, 10.445], [0.022, 8.982, 3.497], [8.95, 6.565, 2.345], [7.019, 1.791, 5.572], [7.044, 4.193, 1.182], [9.661, 0.258, 9.771], [6.234, 7.401, 1.23], [1.24, 10.708, 7.836], [4.112, 6.768, 5.633], [2.937, 0.769, 5.487], [8.593, 10.569, 4.464], [9.77, 3.443, 10.261], [2.429, 2.255, 2.425], [5.038, 5.381, 9.601], [5.474, 2.891, 3.065], [6.451, 6.059, 3.767], [2.708, 5.118, 8.084], [3.519, 9.213, 7.657], [3.572, 7.689, 10.647], [4.868, 2.534, 0.318], [7.701, 10.184, 7.405], [0.259, 4.058, 1.994], [5.585, 7.802, 8.191]], "Na": [[7.049, 2.174, 8.535], [3.676, 5.467, 2.741], [7.644, 5.016, 7.527], [2.541, 4.779, 0.343], [6.093, 10.196, 9.968], [8.828, 4.068, 4.576], [5.498, 9.936, 5.461], [8.661, 1.681, 1.873], [2.338, 10.373, 0.302], [5.644, 0.205, 2.391], [8.138, 7.471, 9.647], [2.073, 4.228, 4.749]], "O": [[9.301, 4.065, 8.71], [8.295, 9.443, 5.799], [5.146, 6.788, 0.059], [6.893, 8.867, 8.164], [10.504, 5.761, 2.139], [1.823, 9.006, 7.567], [7.15, 8.77, 0.699], [0.522, 3.852, 0.212], [2.086, 1.67, 4.074], [6.804, 3.366, 6.306], [0.147, 3.309, 5.79], [2.66, 6.786, 1.317], [7.729, 10.261, 3.005], [9.502, 7.776, 7.705], [1.095, 6.092, 7.903], [4.55, 8.102, 6.696], [3.601, 10.208, 4.288], [7.578, 6.141, 1.293], [10.434, 1.842, 9.892], [3.147, 2.837, 10.381], [4.295, 8.651, 9.147], [4.469, 4.026, 8.243], [3.347, 6.026, 9.449], [6.623, 0.559, 6.697], [5.158, 1.487, 9.667], [3.311, 5.427, 6.423], [9.415, 5.485, 6.245], [8.288, 0.334, 8.736], [3.676, 2.317, 6.278], [9.305, 10.615, 0.6], [10.301, 2.897, 3.092], [1.77, 3.6, 8.176], [8.699, 1.443, 5.057], [3.188, 7.13, 4.243], [5.686, 5.969, 5.347], [4.131, 2.193, 1.993], [10.285, 7.228, 10.391], [4.346, 3.858, 4.13], [1.948, 3.97, 2.472], [5.555, 7.312, 2.869], [6.417, 2.428, 1.472], [1.835, 8.298, 10.318], [6.549, 4.454, 2.949], [9.633, 8.268, 2.238], [1.989, 0.93, 9.116], [8.643, 3.694, 0.708], [5.628, 4.207, 10.799], [1.525, 1.401, 1.215], [10.759, 7.872, 4.805], [10.29, 10.548, 3.952], [1.205, 0.63, 6.224], [8.168, 6.542, 3.955], [10.745, 10.035, 8.837], [3.643, 0.057, 7.131], [6.019, 1.661, 4.179], [1.412, 8.921, 2.463], [4.075, 9.067, 1.145], [6.125, 6.201, 8.48]], "Zr": [[10.757, 4.434, 7.417], [0.793, 7.429, 1.077], [0.42, 7.906, 8.712], [4.866, 3.948, 6.033], [3.416, 8.649, 2.992], [9.185, 7.409, 5.79], [3.607, 2.035, 8.428], [0.093, 1.697, 4.658]]}}, "run_times": ["melt and quench on the learned potential PET-MAD-S 1.6 (with VASP's single points, to correct its pressure), 6 runs (102 to 103 atoms): 2,884 to 7,005 s each on 4 vCPUs (AMD EPYC, Intel Xeon).", "r²SCAN+rVV10 relaxation in VASP, 6 runs (102 to 103 atoms): 680 to 1,694 s each on 16 vCPUs (AMD EPYC, Intel Xeon).", "r²SCAN response to a field in VASP, 4 runs (102 atoms): 1,024 to 1,764 s each on 16 vCPUs (AMD EPYC, Intel Xeon).", "r²SCAN+rVV10 force constants in VASP, 4 runs (102 atoms): 779 to 1,312 s each on 16 vCPUs (AMD EPYC, Intel Xeon).", "r²SCAN+rVV10 elastic constants in VASP, 6 runs (102 to 103 atoms): 1,297 to 2,092 s each on 16 vCPUs (AMD EPYC, Intel Xeon).", "HSE06 levels in VASP, 4 runs (102 atoms): 119 to 233 s each on 16 vCPUs (Intel Xeon).", "r²SCAN optical spectrum in VASP, 4 runs (102 atoms): 456 to 667 s each on 16 vCPUs (AMD EPYC, Intel Xeon)."]}